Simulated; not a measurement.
{"property": "binding energies and charge levels of a defect pair", "host": "anatase TiO₂", "formula": "TiO2", "space_group": "I4_1/amd", "defect": "F on a site of O next to a vacancy of O", "symbol": "F_O–v_O", "method": "The defects' values and the gaps are calculated by DFT, and not measured. The main ones are the hybrid HSE06's, with r²SCAN's beside them where those were obtained. The program is the DFT code, a plane-wave PAW code, at 420 eV, with one mean-value k-point in each supercell. In every functional the cell is held at r²SCAN's lattice, and the host's sites and the distances between them are r²SCAN's. At each charge r²SCAN relaxed many starts in the small cell (sites, bonds made or broken, spins and random moves), and the best of those in the main cell. HSE06 then relaxed the best few at the charges that might be stable, with further starts where a carrier might settle on one atom. Charged cells have Kumagai and Oba's correction (Phys. Rev. B 89, 195205), by our own code, with the static permittivity. Band edges are the perfect crystal's in the same functional, a hybrid's from a coarse mesh plus r²SCAN's change to a fine one, and they aren't shifted to the measured gap. A hybrid's band edges have the atoms where its own relaxed perfect supercell has them. As a check of the size, r²SCAN's lowest structures were relaxed again in the large cell. There is no spin–orbit coupling, dispersion term or vibrational energy. Each run's spin is collinear and fixed. Open shells with no net spin were tried only on dangling bonds in a covalent crystal, or where some moments had turned over by themselves. Holes on separate anions were mostly tried only with parallel spins, so their net spin is undecided.", "known_error": "Against 60 measured levels of pairs, most of them in Si and none a deep one in an oxide, this method's HSE06 missed by 0.09 eV on average and by at most 0.42, so close levels or spins may be in the wrong order, and 14 of the 60 came out metastable or at or beyond a band's edge. Against 18 measured binding energies HSE06 missed by 0.21 eV on average and by at most 0.74, nearly always binding too strongly. Other functionals' values weren't checked against measurements. Levels in wide-gap oxides and nitrides are probably less sure, since they move with the share of exact exchange. The large cell moved about 95% of r²SCAN's levels and bindings by 0.09 eV or less, though it tends to move a layered host's further. Searching 61 defects again, with three times the random moves, found a lower state in HSE06 for 5 of them, by 0.2 to 0.5 eV, and at 7 of 183 stable charges.", "definitions": "The two parts are nearest neighbours of their kinds of site, and an interstitial lies beside its partner or on an atom beside it. A binding energy is the separate parts' energy less the pair's, so it's positive where they attract. At a fixed charge the parts share it in the cheapest way that their counted states allow, which may leave a hole (h⁺) or an electron (e⁻) to the crystal. At a given Fermi level each has its own stable charge, and electrons come and go at that level. A neutral defect is the lowest of its neutral state and its charged ones with their carriers given to the crystal, at the band's edge or self-trapped. Each charge has the lowest sites, shape and spin that were found for it, so a level may join states on unlike sites. Levels are thermodynamic. Stable charges, structures and unlabelled values are HSE06's. A level at or just beyond an edge is of a localised state, and may lie inside the real gap, above all where HSE06's is too narrow. Another functional's values are for the same charges, from its own valence band, and may lie outside its own gap. They're left out where no such state was obtained in it, or its lowest isn't counted. A state isn't counted if a carrier has over 30% of its weight spread on the far half of the atoms, so shallow, hydrogen-like levels are missing, and such a donor or acceptor shows as charged across the gap. Nor is one in which the host breaks down at an extreme charge, by joining its anions with more holes than the parts bring or by further atoms leaving their sites, though most that have a milder charge's shape do count, as do most pairs with v_O at +2. Such states weren't searched in full. A state's energy is its cell's less the perfect cell's, with its electrons exchanged at the valence band's top and no reservoir for its atoms. Its nearest atoms are in Å from its middle. An atom's moment is the spin in its share of the cell, which can be a neighbour's dangling bond's. A small v is a vacancy.", "notes_with_values_in_HSE06_unless_they_name_another_method": ["Some of these results are doubtful; see the notes after them."], "band_gap_eV": {"HSE06": 3.69, "r2SCAN": 2.53}, "binding_energies": {"at_fixed_charge": [{"reaction": "F_O(+1) + v_O(+2) → F_O–v_O(+3)", "binding_eV": {"HSE06": -0.12, "r2SCAN": -0.1, "r2SCAN_in_the_large_cell": -0.12}}], "by_fermi_level_in_HSE06": [{"fermi_level": "the host's own trapped hole's", "reaction": "F_O(+1) + v_O(+2) → F_O–v_O(+3)", "binding_eV": {"HSE06": -0.12}}, {"fermi_level": "mid-gap", "reaction": "F_O(+1) + v_O(+2) → F_O–v_O(+3)", "binding_eV": {"HSE06": -0.12}}, {"fermi_level": "the conduction band's bottom", "reaction": "F_O(+1) + v_O(+2) → F_O–v_O(+3)", "binding_eV": {"HSE06": -0.12}}], "between_neutral_defects_in_HSE06": {"binding_eV": {"HSE06": -0.12}, "with_their_carriers_in_the_crystal": ["F_O–v_O(+3)", "F_O(+1)", "v_O(+2)"]}, "further_apart_in_r2SCAN": {"charge": 3, "about": "Some pairings beyond nearest neighbours, on the nearest pair's kinds of site, each relaxed once at its spin, with no search. A negative energy means that it's bound more strongly.", "pairings": [{"sites_apart_Å": 3.73, "energy_above_the_nearest_pair_eV": {"r2SCAN": -0.05}}, {"sites_apart_Å": 3.73, "energy_above_the_nearest_pair_eV": {"r2SCAN": 0.01}}, {"sites_apart_Å": 3.78, "energy_above_the_nearest_pair_eV": {"r2SCAN": -0.06}}, {"sites_apart_Å": 4.51, "energy_above_the_nearest_pair_eV": {"r2SCAN": -0.07}}, {"sites_apart_Å": 5.88, "energy_above_the_nearest_pair_eV": {"r2SCAN": 0.12}}]}}, "stable_charges_in_HSE06": [3], "charge_transition_levels": [], "parts_alone": {"F_O": {"stable_charges_in_HSE06": [1], "charge_transition_levels": []}, "v_O": {"stable_charges_in_HSE06": [2], "charge_transition_levels": []}}, "states": [{"method": "HSE06", "charge": 3, "stable_for_fermi_levels_eV": [0.0, 3.69], "net_spin_μB": 0, "structure": "One F lies on a 3-fold site of O, with 3 Ti at 2.06 to 2.17 Å and 3 O at 2.43 to 2.65 Å. A 3-fold site of O is empty, 3.04 Å from the F. Of the host's other atoms, these have drawn apart: O–Ti from 1.93 to 3.17 Å.", "energy_eV": {"HSE06": 317.357}, "of_which_Kumagai_Oba_correction_eV": 0.095, "nearest_atoms": ["F -0.95 -0.04 -1.19", "O 0.93 1.16 0.24", "Ti 1.10 -0.16 -0.95", "Ti -2.99 0.05 -0.78", "Ti -0.98 0.03 -3.35", "Ti 0.95 2.18 1.73", "Ti 0.96 -2.16 1.71", "O 0.95 -1.82 -0.20", "O -2.81 0.05 -2.74", "O 0.91 0.03 -2.79", "O -0.89 -1.76 2.02"], "next_state_found": {"method": "HSE06", "higher_by_eV": {"HSE06": 0.47}, "net_spin_μB": 0, "structure": "One F lies between the sites, with 2 Ti at 1.93 Å. A 3-fold site of O is empty, 1.14 Å from the F. A 3-fold site of O is empty, 1.32 Å from the F. The two empty sites are 2.46 Å apart."}}, {"method": "HSE06", "charge": 2, "stable_for_fermi_levels_eV": null, "net_spin_μB": 1, "structure": "One O lies between the sites, with 2 Ti at 1.78 to 1.80 Å. One F lies on a 3-fold site of O, with 3 Ti at 2.05 to 2.17 Å and 3 O at 2.43 to 2.64 Å. A 3-fold site of O is empty, 1.20 Å from the O and 2.82 Å from the F. A 3-fold site of O is empty, 1.26 Å from the O and 3.03 Å from the F. The two empty sites are 2.46 Å apart. Those two atoms are 2.64 Å apart. Its largest moments, in μB, are 0.85 on Ti.", "energy_eV": {"HSE06": 321.195}, "of_which_Kumagai_Oba_correction_eV": 0.026}, {"method": "HSE06", "charge": 1, "stable_for_fermi_levels_eV": null, "net_spin_μB": 2, "structure": "One F lies on a 3-fold site of O, with 3 Ti at 2.06 to 2.19 Å and 2 O at 2.44 to 2.47 Å. A 3-fold site of O is empty, 3.03 Å from the F. Its largest moments, in μB, are 0.81 on Ti and 0.80 on Ti.", "energy_eV": {"HSE06": 325.062}, "of_which_Kumagai_Oba_correction_eV": -0.003}, {"method": "HSE06", "charge": 0, "stable_for_fermi_levels_eV": null, "net_spin_μB": 3, "structure": "One F lies on a 3-fold site of O, with 3 Ti at 2.09 to 2.13 Å and 3 O at 2.46 to 2.69 Å. A 3-fold site of O is empty, 3.04 Å from the F. Its largest moments, in μB, are 0.81 on Ti, 0.80 on Ti and 0.74 on Ti.", "energy_eV": {"HSE06": 328.963}, "of_which_Kumagai_Oba_correction_eV": 0}], "search": {"charges_tried": [-1, 0, 1, 2, 3], "r2SCAN_relaxations_in_the_small_cell": 222, "r2SCAN_relaxations_in_the_main_cell": 28, "HSE06_relaxations": 25}, "host_crystal": {"lattice": "relaxed in r²SCAN", "primitive_cell_Å": ["-3.7778 0.0000 0.0000", "0.0000 -3.7778 0.0000", "1.8889 1.8889 4.7916"], "atoms_Å": ["Ti 0.0000 -0.9445 1.1979", "Ti -1.8889 -0.9445 3.5937", "O 0.0000 -2.8334 0.7885", "O -1.8889 0.9445 4.0031", "O 0.0000 -0.9445 3.1843", "O -1.8889 -0.9445 1.6073"], "static_permittivity_in_r2SCAN_xx_yy_zz": [57.0, 57.0, 27.0], "supercells": {"small": {"atoms": 72, "nearest_image_Å": 9.6}, "main": {"atoms": 162, "nearest_image_Å": 12.8, "matrix": [[2, -1, 2], [1, -2, -2], [4, 1, 1]], "k_point": [0.23, -0.23, -0.208]}, "large": {"atoms": 324, "nearest_image_Å": 16.5}}}, "notes_on_the_results": {"notes_with_values_in_HSE06_unless_they_name_another_method": ["The perfect crystal may itself gain by joining two O atoms where the Fermi level is near the valence band, so values there may be those of a metastable host.", "In HSE06 the host traps a hole by itself, 0.54 eV from the band's edge, so a further one that a defect holds no more than 0.05 eV deeper isn't counted."]}, "run_times": ["search of many r²SCAN relaxations, four at a time, in the small cell, 10 runs (71 to 72 atoms): 325 to 1,501 s each on 16 vCPUs (AMD EPYC).", "r²SCAN relaxation, in the main cell, 35 runs: 55 to 515 s each on 8 vCPUs (AMD EPYC, Intel Xeon).", "HSE06 band edges, in the primitive cell (6 atoms): 9 s on 32 vCPUs (AMD EPYC).", "r²SCAN band edges, in the primitive cell, 2 runs (6 atoms): 6 to 23 s each on 32 vCPUs (AMD EPYC).", "HSE06 relaxation, in the main cell, 26 runs: 6 to 37 s each on one H100.", "r²SCAN relaxation, in the large cell, 4 runs: 5 to 15 s each on one H100.", "HSE06 band edges, in the primitive cell (6 atoms): 13 s on 16 vCPUs (Intel Xeon)."]}